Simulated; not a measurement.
{"formula": "Ba2MgWO6", "space_group": "Fm-3m", "property": "the gap and the moments in a hybrid functional", "method": {"name": "a hybrid functional, starting from the crystal as relaxed in r²SCAN", "program": "dft", "settings": {"hybrid": "PBE0"}, "run_in": "PBE0", "as_run": ["The DFT code calculated the crystal as relaxed in r²SCAN, with no atom moved, in PBE0, which has 25% exact exchange at every range, with the rest of exchange and correlation from PBE."], "in_general": "Bands and any moments are made self-consistent in the hybrid from the ground state's magnetic order, with atoms held and without spin–orbit coupling. The less a crystal screens, the more exact exchange it needs. In our tests against 125 nonmagnetic solids' measured gaps, HSE06 was mostly nearer where PBE0 gave under 5 eV, which averaged 0.5 too wide. PBE0 was nearer above. Beyond 6.5 eV both fell short. The DFT code gives the levels and the moments, and our own scripts find the band edges among them."}, "notes": ["The DFT code calculated the crystal as relaxed in r²SCAN, with no atom moved, in PBE0, which has 25% exact exchange at every range, with the rest of exchange and correlation from PBE."], "structure": {"cell": {"a": 8.113}, "sites": [["Ba", "8c", 0.25, 0.25, 0.25], ["Mg", "4a", 0, 0, 0], ["W", "4b", 0.5, 0.5, 0.5], ["O", "24e", 0.262, 0, 0]], "relaxed_in": "r²SCAN", "starting_structure": "a measured one from the Crystallography Open Database"}, "values": {"band_gap_by_PBE0_in_eV": 5.1}, "notes_on_the_results": {"notes": ["Band gap (PBE0): 5.10 eV, indirect, from Γ to X. The least direct gap is 5.16 eV, at X. r²SCAN's own gap is 3.33 eV, and its least direct gap is 3.38 eV."]}, "run_times": {"this_calculation": ["PBE0 single point (10 atoms, 4×4×4 k-mesh): 12 s on 16 vCPUs (AMD EPYC)."]}}